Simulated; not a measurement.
{"formula": "Mg(BC4N4)2·6H2O", "space_group": "P-1", "property": "Bader charges", "method": {"name": "r²SCAN+rVV10, with Bader's analysis of the density", "program": "our DFT code", "known_error": "In our tests on over 100 crystals, our DFT code's and VASP's mean charges of an element differed by 0.01 e in the median, and by about 0.3 e at most, in perchlorates, where our DFT code's match a calculation with all the electrons."}, "notes": ["Sites are numbered by element in the order of the structure's list, and are given only where an element's atoms differ by 0.05 e or more.", "A Bader charge is not an oxidation state: in a salt it's usually smaller, and in an alloy it also counts how the atoms share the space.", "Our own script averages the atoms' charges, and gives any maximum of the density on a bond between two like atoms of a non-metal or metalloid to those atoms.", "The remaining notes are on the crystal's structure and ground state.", "In a crystal of molecules, the gap in r²SCAN+rVV10 was typically 35 to 45% narrower than by G₀W₀ in our tests."], "values": {"mean_charges_e": {"Mg": 1.78, "B": 2.13, "C": 0.6, "O": -1.29, "N": -1.34, "H": 0.63}, "charges_of_unlike_sites_e": {"C1": 0.57, "C2": 0.63, "C3": 0.59, "C4": 0.6, "C5": 0.58, "C6": 0.61, "C7": 0.61, "C8": 0.59, "N1": -1.31, "N2": -1.37, "N3": -1.33, "N4": -1.31, "N5": -1.35, "N6": -1.34, "N7": -1.35, "N8": -1.32}, "mean_basin_volumes_Å3": {"Mg": 4.6, "B": 1.9, "C": 11.9, "O": 18.7, "N": 21.8, "H": 2.0}}, "structure": {"cell": {"a": 8.902, "b": 9.528, "c": 11.377, "alpha": 82.89, "beta": 68.75, "gamma": 73.47}, "sites": [["Mg", "2i", 0.2185, 0.3525, 0.1681], ["B", "2i", 0.016, 0.0765, 0.7826], ["B", "2i", 0.487, 0.2826, 0.6083], ["C", "2i", 0.0807, 0.0753, 0.6336], ["C", "2i", 0.0806, 0.1961, 0.8221], ["C", "2i", 0.09, 0.9231, 0.8388], ["C", "2i", 0.1816, 0.8775, 0.1613], ["C", "2i", 0.3428, 0.7172, 0.5021], ["C", "2i", 0.3399, 0.3419, 0.5534], ["C", "2i", 0.4585, 0.3922, 0.7132], ["C", "2i", 0.4881, 0.1221, 0.6646], ["O", "2i", 0.0009, 0.4136, 0.1279], ["O", "2i", 0.1206, 0.1934, 0.2864], ["O", "2i", 0.1185, 0.5058, 0.3121], ["O", "2i", 0.3012, 0.5231, 0.0554], ["O", "2i", 0.3264, 0.2231, 0.0134], ["O", "2i", 0.4325, 0.2813, 0.2093], ["N", "2i", 0.1314, 0.0789, 0.525], ["N", "2i", 0.1307, 0.2822, 0.8483], ["N", "2i", 0.1462, 0.8117, 0.8791], ["N", "2i", 0.2203, 0.7143, 0.5833], ["N", "2i", 0.2336, 0.3898, 0.5133], ["N", "2i", 0.3247, 0.8361, 0.1187], ["N", "2i", 0.4354, 0.4752, 0.7874], ["N", "2i", 0.486, 0.0053, 0.7043], ["H", "2i", -0.0005, 0.2295, 0.3272], ["H", "2i", -0.0012, 0.5406, 0.3524], ["H", "2i", 0.06, 0.4848, 0.8767], ["H", "2i", 0.0676, 0.6484, 0.8752], ["H", "2i", 0.157, 0.1438, 0.3555], ["H", "2i", 0.1594, 0.4699, 0.3822], ["H", "2i", 0.2713, 0.2375, 0.9518], ["H", "2i", 0.3035, 0.6156, 0.0802], ["H", "2i", 0.3505, 0.5197, 0.964], ["H", "2i", 0.4466, 0.1967, 0.9677], ["H", "2i", 0.4762, 0.1819, 0.2375], ["H", "2i", 0.5036, 0.3416, 0.2089]], "relaxed_in": "r²SCAN+rVV10", "starting_structure": "a measured one from the Crystallography Open Database"}, "ground_state": {"method": "r²SCAN+rVV10", "program": "our DFT code", "energy_above_hull_meV_per_atom": 357, "magnetic_order": "none"}, "notes_on_the_results": {"notes": ["The basins leave out 4% of the cell, where the density is under 0.001 electrons per bohr³."]}, "run_times": {"this_property": ["Our DFT code, r²SCAN+rVV10 single point with Bader charges (74 atoms, 60 k-points): 1.9 min on 16 vCPUs (AMD EPYC)."]}}